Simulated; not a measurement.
{"material": "amorphous Nd₀.₅Zn₀.₅O₀.₉₁N₀.₂₃ on monolayer WSe₂", "family": "amorphous insulators on monolayer channels", "design": {"channel": "WSe2", "host": "Zn", "guest": "Nd", "share": 0.5, "nitrogen": 0.2}, "what": "one periodic stack of amorphous Nd₀.₅Zn₀.₅O₀.₉₁N₀.₂₃ and monolayer WSe₂, with two interfaces", "formula": "Nd31W12Zn31H8N15O59Se24", "method": "A stack is periodic, with one perfect trigonal prismatic sheet of 12 formula units between the two faces of a film of the insulator. The film was melted and quenched alone by the learned potential PET-MAD, with every mass set to 25 u, and four hydrogens on each face, which extra anions balance (two H₂O in an oxide). Restraints kept it within 21 Å, the anions apart, and each hydrogen on an anion near its face. That potential, with D3's dispersion, laid the sheet on the film and set the stack's height. Then r²SCAN+rVV10 relaxed its atoms for up to about eight steps at Γ, and r²SCAN at one other k-point lined up the sheet and the film's middle by the potentials at their atoms. The insulator's edges are medians over 5 cells of the glass alone, which PET-MAD quenched and r²SCAN relaxed. They are from PBE0 with 1/ε∞ of exact exchange, in one snapshot of PET-MAD's zero-point and 300 K vibrations. The sheet is cut from the 2H crystal, as r²SCAN+rVV10 relaxes that. Its edges are the free sheet's in HSE06, each moved as spin–orbit coupling moves r²SCAN's. The code is our DFT code, but for the crystal, the spin–orbit shifts and the glass's ε∞, which are VASP's.", "check_against_measurements": {"summary": "This method failed its check, against 20 barriers for holes by photoemission on MoS₂ and WS₂ of one or more layers. A change of insulator was 1.31 eV off (root mean square), where 0.5 was allowed and predicting no change gives 1.28. The values were 1.0 eV off, and the worst, one each of TiO₂ and ZnO, 2.5 eV. Three changes of channel on silica were 0.95 eV off, against 0.57. Six conduction edges by internal photoemission were from 0.4 eV too low to 1.4 eV too high. These figures are from before hydrogen was tethered to the anions in the melt. The channel's gap, which the barrier for electrons subtracts, is unchecked, as are the density, the permittivity and the bonds.", "properties": {}}, "known_limit": "Where our DFT code holds a lanthanide's 4f shell in the core, it uses pslibrary's PAW files with an added f projector. That projector was set by agreement with VASP, so a repeat in VASP isn't wholly independent.", "caveats": ["The barriers rest on the dipoles of the film's faces, which the potential and the assumed amount of hydrogen set, and the standard errors leave that out. The potential feels no long-range field, and nothing keeps a film unpolarised. So a stack's barriers are for the film's middle, between faces whose own can differ by 2 eV. An insulator that is grown on a sheet may meet it quite differently, and its screening of the sheet's gap isn't included.", "A stack has a gap if r²SCAN gives it over 0.3 eV at its one k-point. The others are averaged in, and the mean is unsound if they are the majority.", "The learned potential treated Nd as La. DFT has Nd with its 4f shell in the core, so the edges leave out any 4f levels.", "By our own rule, a cell is partly crystallised if its cations' strongest Bragg peak is over half a perfect crystal's. Glassy ones have 0.15 to 0.4 of it, and some lie between.", "The hybrid's gaps of these glasses can miss those of real films by about 2 eV either way. Silica's is 9.9 eV against a measured 8.9 (Afanas'ev and Stesmans, 2000).", "The quick quench leaves defects in some films, such as molecules of water, or silicon with under four anions."], "this_stack": {"electron_barrier_ev": 2.025, "hole_barrier_ev": -0.625, "r2scan_gap_at_one_k_point_ev": 0.585}, "mean_of_all_stacks": {"electron_barrier_ev": 1.519, "hole_barrier_ev": -0.146, "percent_with_a_gap": 81.25}, "partly_crystallised": false, "strongest_bragg_peak_of_the_cations": 0.16, "closest_pair_across_without_hydrogen": {"atoms": "Se–Zn", "angstrom": 2.79}, "hydrogens_on_no_anion": 0, "oxygens_with_two_or_more_hydrogens": 0, "quench_ps": 15.9, "structure_from_learned_potential": {"lattice_angstrom": [[11.424, 0.0, 0.0], [-5.712, 9.894, 0.0], [0.0, 0.0, 27.196]], "sites_fractional": [["W", 0.1143, 0.6417, 0.0547], ["Se", 0.7804, 0.3077, 0.9925], ["Se", 0.7805, 0.3065, 0.1157], ["W", 0.2798, 0.9714, 0.0543], ["Se", 0.9482, 0.6397, 0.9929], ["Se", 0.9472, 0.6407, 0.1158], ["W", 0.1145, 0.1391, 0.0536], ["Se", 0.7797, 0.8039, 0.9918], ["Se", 0.7806, 0.8068, 0.1152], ["W", 0.282, 0.4748, 0.0549], ["Se", 0.9464, 0.1397, 0.9929], ["Se", 0.9431, 0.1356, 0.1123], ["W", 0.4456, 0.8053, 0.0544], ["Se", 0.1142, 0.4742, 0.9944], ["Se", 0.1127, 0.4728, 0.115], ["W", 0.4486, 0.3081, 0.0542], ["Se", 0.1142, 0.9718, 0.9933], ["Se", 0.1132, 0.9728, 0.1155], ["W", 0.6143, 0.6405, 0.0541], ["Se", 0.2827, 0.3095, 0.9938], ["Se", 0.2808, 0.3061, 0.1152], ["W", 0.7775, 0.9692, 0.0527], ["Se", 0.4466, 0.6394, 0.9933], ["Se", 0.4485, 0.6407, 0.1159], ["W", 0.6149, 0.1414, 0.054], ["Se", 0.2802, 0.8056, 0.9928], ["Se", 0.281, 0.807, 0.1161], ["W", 0.7815, 0.4737, 0.0543], ["Se", 0.4463, 0.1392, 0.9935], ["Se", 0.4473, 0.1404, 0.1141], ["W", 0.9464, 0.8056, 0.0539], ["Se", 0.615, 0.474, 0.9932], ["Se", 0.6149, 0.474, 0.1155], ["W", 0.945, 0.3066, 0.0537], ["Se", 0.6099, 0.9725, 0.9939], ["Se", 0.6141, 0.9732, 0.1151], ["O", 0.4923, 0.025, 0.8522], ["O", 0.7541, 0.9493, 0.7847], ["Zn", 0.5925, 0.0691, 0.6003], ["O", 0.3851, 0.5987, 0.3734], ["O", 0.0411, 0.2016, 0.5841], ["Nd", 0.846, 0.4734, 0.7007], ["N", 0.7556, 0.2311, 0.5634], ["O", 0.1696, 0.8255, 0.387], ["N", 0.0879, 0.5927, 0.7349], ["O", 0.4366, 0.3654, 0.552], ["Nd", 0.2324, 0.9638, 0.464], ["Nd", 0.3786, 0.3028, 0.8582], ["Nd", 0.9592, 0.6346, 0.4211], ["Zn", 0.5994, 0.9763, 0.8987], ["Nd", 0.7321, 0.276, 0.835], ["Zn", 0.2901, 0.722, 0.7447], ["O", 0.2923, 0.0867, 0.8359], ["Nd", 0.2347, 0.3919, 0.5399], ["N", 0.2282, 0.5418, 0.2741], ["Zn", 0.4967, 0.5902, 0.4269], ["N", 0.0683, 0.2521, 0.2132], ["O", 0.3285, 0.414, 0.6921], ["Nd", 0.0931, 0.9214, 0.8699], ["O", 0.3007, 0.7265, 0.6623], ["N", 0.4014, 0.6803, 0.7847], ["O", 0.1564, 0.7976, 0.26], ["Zn", 0.7064, 0.3321, 0.6058], ["Nd", 0.9967, 0.0196, 0.638], ["Nd", 0.6087, 0.0707, 0.489], ["N", 0.6798, 0.6676, 0.4462], ["Nd", 0.5175, 0.2232, 0.393], ["Zn", 0.5763, 0.8294, 0.802], ["Zn", 0.347, 0.9014, 0.3609], ["O", 0.857, 0.824, 0.8638], ["O", 0.8732, 0.9764, 0.3743], ["Zn", 0.8649, 0.8502, 0.7856], ["O", 0.3671, 0.5644, 0.5977], ["O", 0.2697, 0.1171, 0.3927], ["O", 0.7538, 0.4526, 0.384], ["Zn", 0.9099, 0.2526, 0.6005], ["Nd", 0.8309, 0.1393, 0.7218], ["O", 0.5642, 0.8822, 0.5905], ["Zn", 0.2837, 0.7349, 0.2742], ["Nd", 0.8311, 0.3263, 0.3374], ["N", 0.5672, 0.8066, 0.8774], ["O", 0.7648, 0.1412, 0.89], ["Zn", 0.7912, 0.7534, 0.6972], ["O", 0.157, 0.3066, 0.3451], ["N", 0.4525, 0.0866, 0.2347], ["Nd", 0.3039, 0.7563, 0.5674], ["Nd", 0.6384, 0.7817, 0.53], ["O", 0.2571, 0.3663, 0.8007], ["O", 0.6546, 0.7551, 0.3154], ["Nd", 0.5093, 0.4797, 0.6258], ["O", 0.2203, 0.5391, 0.8827], ["Zn", 0.3875, 0.6805, 0.8615], ["Zn", 0.4886, 0.7458, 0.3293], ["O", 0.2434, 0.0637, 0.6701], ["Nd", 0.6321, 0.467, 0.4919], ["N", 0.4252, 0.042, 0.562], ["O", 0.0459, 0.1845, 0.6992], ["Zn", 0.5705, 0.0421, 0.2772], ["O", 0.1713, 0.7422, 0.4917], ["O", 0.5347, 0.2313, 0.4782], ["O", 0.3453, 0.9222, 0.7408], ["O", 0.9406, 0.7861, 0.6563], ["Nd", 0.2662, 0.3361, 0.2746], ["Zn", 0.8084, 0.075, 0.4081], ["Zn", 0.7577, 0.942, 0.3133], ["O", 0.0355, 0.0131, 0.7975], ["Zn", 0.5125, 0.2569, 0.2649], ["N", 0.7638, 0.0951, 0.2854], ["Nd", 0.9853, 0.064, 0.5055], ["O", 0.8655, 0.5366, 0.5032], ["O", 0.104, 0.4943, 0.5723], ["O", 0.1303, 0.161, 0.8909], ["Zn", 0.0606, 0.5043, 0.2553], ["O", 0.8784, 0.503, 0.8266], ["Nd", 0.2974, 0.6919, 0.4388], ["Nd", 0.1463, 0.8126, 0.6845], ["N", 0.8434, 0.6816, 0.758], ["O", 0.9014, 0.4936, 0.2693], ["O", 0.1567, 0.8327, 0.5996], ["O", 0.8819, 0.8981, 0.5636], ["O", 0.0636, 0.2802, 0.4716], ["O", 0.4522, 0.2993, 0.7693], ["O", 0.5994, 0.6515, 0.6875], ["O", 0.6059, 0.2162, 0.3182], ["Zn", 0.9864, 0.682, 0.2884], ["O", 0.34, 0.5185, 0.4714], ["Zn", 0.8135, 0.8378, 0.4265], ["O", 0.4826, 0.4077, 0.4092], ["O", 0.567, 0.2863, 0.8882], ["Nd", 0.2477, 0.3042, 0.4192], ["Zn", 0.3267, 0.9439, 0.8096], ["Nd", 0.4789, 0.5198, 0.7573], ["O", 0.6117, 0.0601, 0.6733], ["O", 0.9044, 0.7227, 0.3402], ["Zn", 0.9011, 0.1638, 0.2437], ["O", 0.2229, 0.1502, 0.5012], ["Nd", 0.6577, 0.5651, 0.3439], ["Nd", 0.5489, 0.8282, 0.6702], ["O", 0.9304, 0.2524, 0.8038], ["Nd", 0.9209, 0.7111, 0.5706], ["Nd", 0.8989, 0.073, 0.8548], ["N", 0.4371, 0.8721, 0.3096], ["N", 0.063, 0.5079, 0.3964], ["Nd", 0.1179, 0.4605, 0.805], ["Nd", 0.0717, 0.9582, 0.3509], ["Zn", 0.008, 0.6651, 0.786], ["O", 0.1519, 0.7877, 0.8289], ["Zn", 0.6675, 0.7164, 0.8782], ["N", 0.1606, 0.079, 0.2714], ["Zn", 0.9277, 0.4499, 0.5486], ["O", 0.8673, 0.5159, 0.6144], ["O", 0.6767, 0.6121, 0.5632], ["O", 0.4348, 0.9842, 0.4233], ["Nd", 0.2042, 0.1825, 0.7467], ["Zn", 0.4045, 0.1916, 0.5343], ["Nd", 0.4992, 0.1603, 0.7137], ["O", 0.6095, 0.3463, 0.6591], ["O", 0.492, 0.3962, 0.2889], ["O", 0.5876, 0.5424, 0.8436], ["O", 0.7621, 0.9716, 0.4744], ["Nd", 0.1751, 0.4758, 0.6602], ["N", 0.7721, 0.2125, 0.4185], ["Zn", 0.2595, 0.9923, 0.2483], ["Zn", 0.1781, 0.4956, 0.3462], ["Zn", 0.7557, 0.574, 0.8179], ["O", 0.0014, 0.894, 0.448], ["O", 0.7159, 0.2692, 0.7483], ["O", 0.7941, 0.9354, 0.6787], ["O", 0.458, 0.8086, 0.4985], ["Zn", 0.3036, 0.0277, 0.6104], ["Zn", 0.9625, 0.3437, 0.4356], ["O", 0.9279, 0.3338, 0.6669], ["H", 0.0777, 0.0374, 0.2487], ["H", 0.4683, 0.0909, 0.1979], ["H", 0.0784, 0.1831, 0.1928], ["H", 0.0741, 0.3216, 0.1884], ["H", 0.4726, 0.0865, 0.8702], ["H", 0.1285, 0.1876, 0.9245], ["H", 0.1977, 0.5394, 0.9169], ["H", 0.6047, 0.3352, 0.9185]]}, "structure_after_r2scan": {"lattice_angstrom": [[11.424, 0.0, 0.0], [-5.712, 9.894, 0.0], [0.0, 0.0, 27.196]], "sites_fractional": [["W", 0.0788, 0.6486, 0.0512], ["Se", 0.7467, 0.3148, 0.9888], ["Se", 0.7452, 0.3142, 0.1122], ["W", 0.2468, 0.9813, 0.0509], ["Se", 0.9129, 0.648, 0.9891], ["Se", 0.9119, 0.6478, 0.1126], ["W", 0.0794, 0.148, 0.0509], ["Se", 0.745, 0.8133, 0.9884], ["Se", 0.7449, 0.8151, 0.1119], ["W", 0.247, 0.4838, 0.0516], ["Se", 0.9142, 0.1483, 0.9888], ["Se", 0.9104, 0.1457, 0.1114], ["W", 0.4116, 0.8139, 0.0505], ["Se", 0.079, 0.4816, 0.9901], ["Se", 0.0779, 0.4808, 0.1126], ["W", 0.4136, 0.3143, 0.0506], ["Se", 0.0788, 0.9798, 0.9898], ["Se", 0.0789, 0.9805, 0.1122], ["W", 0.5784, 0.6487, 0.0505], ["Se", 0.2475, 0.318, 0.9906], ["Se", 0.248, 0.3154, 0.1119], ["W", 0.7457, 0.9807, 0.0495], ["Se", 0.412, 0.6481, 0.9888], ["Se", 0.4136, 0.6498, 0.1128], ["W", 0.5788, 0.1492, 0.0502], ["Se", 0.2449, 0.8143, 0.989], ["Se", 0.2463, 0.8148, 0.1126], ["W", 0.7467, 0.4814, 0.0506], ["Se", 0.4114, 0.1476, 0.9886], ["Se", 0.4129, 0.1484, 0.1121], ["W", 0.9109, 0.8132, 0.0508], ["Se", 0.5796, 0.4818, 0.9892], ["Se", 0.5798, 0.4819, 0.1119], ["W", 0.9115, 0.3135, 0.0506], ["Se", 0.5775, 0.9813, 0.9892], ["Se", 0.5795, 0.9818, 0.1114], ["O", 0.5191, 0.0432, 0.8376], ["O", 0.7753, 0.9581, 0.7862], ["Zn", 0.5987, 0.0618, 0.6012], ["O", 0.3946, 0.6045, 0.376], ["O", 0.048, 0.1826, 0.5822], ["Nd", 0.8545, 0.4629, 0.6999], ["N", 0.762, 0.2219, 0.5662], ["O", 0.186, 0.818, 0.3936], ["N", 0.0956, 0.5934, 0.7318], ["O", 0.4389, 0.3613, 0.5504], ["Nd", 0.2428, 0.9543, 0.4681], ["Nd", 0.3906, 0.296, 0.8479], ["Nd", 0.9697, 0.6333, 0.4279], ["Zn", 0.6089, 0.9778, 0.8875], ["Nd", 0.7443, 0.2698, 0.8312], ["Zn", 0.2985, 0.7247, 0.739], ["O", 0.3263, 0.0764, 0.8456], ["Nd", 0.2353, 0.3787, 0.541], ["N", 0.2367, 0.5354, 0.2765], ["Zn", 0.4911, 0.5827, 0.433], ["N", 0.0836, 0.2453, 0.2184], ["O", 0.3259, 0.4079, 0.6897], ["Nd", 0.1069, 0.9258, 0.8659], ["O", 0.3077, 0.727, 0.6595], ["N", 0.4189, 0.6904, 0.7774], ["O", 0.1685, 0.8026, 0.2742], ["Zn", 0.7036, 0.3202, 0.6068], ["Nd", 0.9897, 0.005, 0.638], ["Nd", 0.6229, 0.0683, 0.4897], ["N", 0.6799, 0.6637, 0.447], ["Nd", 0.5233, 0.222, 0.4001], ["Zn", 0.5923, 0.8377, 0.7978], ["Zn", 0.3671, 0.907, 0.3659], ["O", 0.8712, 0.849, 0.8656], ["O", 0.9067, 0.9834, 0.3805], ["Zn", 0.8844, 0.8579, 0.7848], ["O", 0.366, 0.5584, 0.5969], ["O", 0.2791, 0.1069, 0.397], ["O", 0.7556, 0.4492, 0.395], ["Zn", 0.9283, 0.2523, 0.5998], ["Nd", 0.8289, 0.1307, 0.7193], ["O", 0.5718, 0.8754, 0.5889], ["Zn", 0.2945, 0.7293, 0.2812], ["Nd", 0.8341, 0.3276, 0.3478], ["N", 0.5611, 0.7986, 0.8748], ["O", 0.7786, 0.136, 0.8883], ["Zn", 0.794, 0.7461, 0.6987], ["O", 0.1705, 0.3074, 0.3517], ["N", 0.4733, 0.098, 0.2388], ["Nd", 0.323, 0.7655, 0.5658], ["Nd", 0.6509, 0.7808, 0.5289], ["O", 0.2621, 0.3688, 0.796], ["O", 0.6766, 0.763, 0.3244], ["Nd", 0.5111, 0.4757, 0.6233], ["O", 0.2173, 0.5373, 0.8758], ["Zn", 0.3864, 0.6763, 0.8516], ["Zn", 0.5094, 0.7544, 0.3341], ["O", 0.2322, 0.0558, 0.6674], ["Nd", 0.641, 0.4676, 0.4932], ["N", 0.4282, 0.0299, 0.5619], ["O", 0.0375, 0.1716, 0.6961], ["Zn", 0.5895, 0.0522, 0.2837], ["O", 0.1791, 0.7332, 0.4958], ["O", 0.5583, 0.2368, 0.4835], ["O", 0.3387, 0.9217, 0.7367], ["O", 0.9432, 0.779, 0.6567], ["Nd", 0.278, 0.3328, 0.2826], ["Zn", 0.8356, 0.0807, 0.4127], ["Zn", 0.7814, 0.9501, 0.3214], ["O", 0.0643, 0.0187, 0.7958], ["Zn", 0.5281, 0.2651, 0.272], ["N", 0.7843, 0.1061, 0.296], ["Nd", 0.9973, 0.0492, 0.5077], ["O", 0.8705, 0.5384, 0.5071], ["O", 0.0895, 0.4572, 0.5757], ["O", 0.1511, 0.1643, 0.8867], ["Zn", 0.0658, 0.4949, 0.2633], ["O", 0.8836, 0.4958, 0.8223], ["Nd", 0.2969, 0.6821, 0.4403], ["Nd", 0.1508, 0.8096, 0.6806], ["N", 0.8564, 0.6861, 0.7589], ["O", 0.9092, 0.4879, 0.2777], ["O", 0.1577, 0.8259, 0.5968], ["O", 0.8825, 0.8857, 0.565], ["O", 0.0684, 0.2615, 0.4738], ["O", 0.4464, 0.2891, 0.766], ["O", 0.6019, 0.6416, 0.6864], ["O", 0.6108, 0.2164, 0.3253], ["Zn", 0.9963, 0.6735, 0.2991], ["O", 0.3261, 0.5035, 0.4717], ["Zn", 0.824, 0.8332, 0.4291], ["O", 0.4856, 0.4029, 0.4155], ["O", 0.5877, 0.3025, 0.8798], ["Nd", 0.2528, 0.2874, 0.4242], ["Zn", 0.3302, 0.9332, 0.8061], ["Nd", 0.4772, 0.5174, 0.7538], ["O", 0.6128, 0.0463, 0.6752], ["O", 0.9117, 0.7141, 0.3506], ["Zn", 0.9234, 0.1687, 0.2546], ["O", 0.2329, 0.1409, 0.5015], ["Nd", 0.6642, 0.5662, 0.3552], ["Nd", 0.553, 0.8172, 0.6671], ["O", 0.937, 0.2539, 0.7989], ["Nd", 0.9204, 0.7023, 0.5729], ["Nd", 0.9272, 0.0885, 0.8499], ["N", 0.4514, 0.8758, 0.3124], ["N", 0.0665, 0.5035, 0.3993], ["Nd", 0.1206, 0.4588, 0.7981], ["Nd", 0.0875, 0.9467, 0.356], ["Zn", 0.0162, 0.666, 0.7839], ["O", 0.1583, 0.7812, 0.8296], ["Zn", 0.6798, 0.7265, 0.8699], ["N", 0.1779, 0.0801, 0.2793], ["Zn", 0.9193, 0.4356, 0.5502], ["O", 0.864, 0.5063, 0.6166], ["O", 0.6775, 0.6067, 0.5644], ["O", 0.4479, 0.9928, 0.4282], ["Nd", 0.2103, 0.1908, 0.7365], ["Zn", 0.4177, 0.1888, 0.5351], ["Nd", 0.5057, 0.1543, 0.7128], ["O", 0.6001, 0.3356, 0.6579], ["O", 0.5044, 0.4034, 0.2965], ["O", 0.5925, 0.5457, 0.837], ["O", 0.7781, 0.9678, 0.4767], ["Nd", 0.1813, 0.482, 0.6569], ["N", 0.7836, 0.2077, 0.4247], ["Zn", 0.283, 0.995, 0.2587], ["Zn", 0.1906, 0.4926, 0.3511], ["Zn", 0.7577, 0.5636, 0.813], ["O", 0.0096, 0.8758, 0.4544], ["O", 0.7159, 0.261, 0.7472], ["O", 0.7901, 0.9239, 0.6804], ["O", 0.468, 0.8038, 0.4974], ["Zn", 0.3001, 0.0222, 0.6073], ["Zn", 0.9776, 0.3419, 0.4407], ["O", 0.9342, 0.3305, 0.6688], ["H", 0.0986, 0.0362, 0.2548], ["H", 0.4846, 0.1028, 0.2017], ["H", 0.0833, 0.1727, 0.1966], ["H", 0.0914, 0.3193, 0.1955], ["H", 0.4717, 0.0856, 0.8537], ["H", 0.1604, 0.2067, 0.9183], ["H", 0.1828, 0.5697, 0.9016], ["H", 0.6388, 0.3787, 0.9012]]}, "definitions": "The barrier for holes is the channel's valence edge less the insulator's, and that for electrons is the insulator's conduction edge less the channel's. By our own rule, the glass's valence edge passes over one filled level for every 20 anions, which in oxides usually puts it 0.2 to 0.7 eV under the highest, and with nitrogen can put it further. Its conduction edge passes over up to as many empty levels that are spread over fewer than ten atoms.", "run_times": ["r²SCAN and HSE06 on the channel in our DFT code, 2 runs (3 to 12 atoms): 24 to 45 s each on 16 vCPUs (AMD EPYC, Intel Xeon).", "melt, quench and vibrations of the glass with PET-MAD, 6 runs (111 atoms): 987 to 1,291 s each on 4 vCPUs (Intel Xeon).", "r²SCAN relaxation of the glass in our DFT code, with no result: 482 s on 16 vCPUs (AMD EPYC).", "r²SCAN relaxation of the glass in our DFT code, 5 runs (111 atoms): 195 to 603 s each on 16 vCPUs (AMD EPYC).", "levels of the glass in our DFT code, once with HSE06 and twice with dielectric-dependent PBE0, 5 runs (111 atoms): 433 to 662 s each on 16 vCPUs (AMD EPYC, Intel Xeon).", "melt and quench of the film with PET-MAD, 16 runs (144 atoms): 1,011 to 2,957 s each on 4 vCPUs (AMD EPYC, Intel Xeon).", "relaxation of the sheet on the film with PET-MAD and D3, 16 runs (180 atoms): 258 to 596 s each on 4 vCPUs (AMD EPYC, Intel Xeon).", "r²SCAN+rVV10 relaxation of the stack in our DFT code, 16 runs (180 atoms): 125 to 251 s each on 16 vCPUs (AMD EPYC)."]}